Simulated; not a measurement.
{"formula": "FeGaF5", "space_group": "Immm", "property": "orbital make-up of the electronic states", "method": {"name": "r²SCAN+U (U = 2.5 eV on Fe), with Löwdin's projections of the states", "program": "our DFT code", "known_error": "In our tests on eleven compounds of Cr to Ni, VASP's U, which acts on other orbitals than our DFT code's, gave the d states 1 to 9 points more of the valence edge, in one made the lowest empty state another band's, and moved the d states' centre up by up to 0.4 eV and the anion's p down by up to 0.6 in the five where those were compared, while another choice of orbitals often changes a share by 10 to 60% of itself."}, "notes": ["Our DFT code projects the states on free atoms' orbitals, made orthogonal by Löwdin's method, and our own script averages over energy, so counts and shares are approximate.", "A shell's centre is the mean energy of the middle 80% of its filled states, over all its element's atoms, and its marks are the means around their 10% and 90% points. Its count includes its share of the bonds, so a formally empty shell has one too.", "What a shell has below the lowest energy that is counted, as in the 2s bands of N, O and F, is left out, so its count can be short.", "Energies are from the valence-band top, and states are counted down to −12 eV, or −17 for Ga 4s. A shell may have gaps between its marks, so its centre is a mean and needn't be a level. Weight in a distant band can pull a mark far out, and the centre too.", "The U lowers the filled states of the shell that it acts on and raises the empty ones, so these figures depend on its size.", "The shares of the highest filled and the lowest empty state are means over any states that are degenerate with them. Those within 0.3 eV can differ, since a flatter band nearby can outweigh that state.", "The remaining notes are on the crystal's structure and ground state.", "In our tests on five chlorides and bromides, the gap in r²SCAN with a U was up to 1.5 eV too narrow. We have tested no fluoride, whose gap may be several eV too narrow.", "r²SCAN+U can choose the wrong magnetic order, or give one to a crystal that really has none."], "caution": "Some of these results are doubtful; see the notes after them.", "values": {"filled_shells": {"Fe 3d": {"electrons_per_atom": 6.1, "centre_eV": -3.1, "lower_mark_eV": -5.9, "upper_mark_eV": -0.2}, "Ga 4s": {"electrons_per_atom": 0.4, "centre_eV": -8.67, "lower_mark_eV": -9.3, "upper_mark_eV": -6.1}, "Ga 4p": {"electrons_per_atom": 0.5, "centre_eV": -6.33, "lower_mark_eV": -7.9, "upper_mark_eV": -4.4}, "F 2p": {"electrons_per_atom": 5.6, "centre_eV": -4.79, "lower_mark_eV": -7.1, "upper_mark_eV": -3.3}}, "shares_within_0.3_eV_of_the_valence_band_top_percent": {"Fe 3d": 96, "F 2p": 2, "the rest": 2}, "shares_within_0.3_eV_of_the_conduction_band_bottom_percent": {"Ga 4s": 33, "F 2p": 3, "Fe 3d": 3, "Ga 4p": 2, "the rest": 58}, "shares_of_the_highest_filled_state_percent": {"Fe 3d": 95, "F 2p": 4, "the rest": 1}, "shares_of_the_lowest_empty_state_percent": {"Ga 4s": 34, "Fe 3d": 2, "F 2p": 2, "the rest": 62}}, "structure": {"cell": {"a": 3.707, "b": 6.289, "c": 7.632}, "sites": [["Fe", "2a", 0, 0, 0], ["Ga", "2c", 0.5, 0.5, 0], ["F", "2d", 0.5, 0, 0.5], ["F", "4h", 0, 0.3004, 0.5], ["F", "4i", 0, 0, 0.2535]], "relaxed_in": "r²SCAN+U (U = 2.5 eV on Fe)", "starting_structure": "a calculated one from the Alexandria database"}, "ground_state": {"method": "r²SCAN+U", "program": "our DFT code", "energy_above_hull_meV_per_atom": 27, "magnetic_order": "antiferromagnetic"}, "notes_on_the_results": {"notes": ["The rest of the states lies in shells that aren't named, such as most elements' outer s, or in no orbital, as between the atoms. At the conduction-band bottom it is so large that the named shells are a poor description. Most metals' empty p shells aren't projected on, so their neighbours' counts and shares take in part of that weight.", "The remaining notes are on the crystal's structure and ground state.", "The electrons with a U may settle in several states, and this is the lowest that a search found in this cell."]}, "run_times": {"this_property": ["Our DFT code, r²SCAN+U single point with density of states (14 atoms, 100 k-points, 1,296-point k-mesh for the density of states, spin-polarised): 30 s on 16 vCPUs (AMD EPYC)."]}}